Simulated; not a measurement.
{"formula": "KBOF2", "space_group": "P2_1/c", "property": "point defect", "of": {"defect": "interstitial H"}, "method": {"name": "r²SCAN supercell at one k-point, searched from several starting structures in PBEsol, corrected for its size, and set against HSE06's band edges", "program": "VASP 6.6.1, with our DFT code for the band edges and the permittivity, and pydefect 0.10.1 for the correction", "known_error": "Hydrogen's levels were 0.07 eV from measured ones on average in eight semiconductors, though in wide gaps it came out deep where a shallow state is also seen; formation energies were 0.5 eV off for Schottky and Frenkel pairs, nearly all in halides, and a like calculation of neutral oxygen vacancies was 0.8 eV off."}, "notes": ["Charges from +1 to −1 were calculated, in a supercell of 120 atoms whose images lie 11.9 Å apart. There, at one mean-value k-point, away from Γ, VASP relaxed twelve defect structures with PBEsol, and then, with r²SCAN, the best at each charge that the defect held. A relaxation stops, often at its first step in the second functional, once it is predicted to gain under 4 meV more in the first or 8 meV in the second, and that gain is counted. One that runs out of steps may have up to 50 meV left. The size correction (after Kumagai and Oba) uses a static permittivity of 4.8 to 5.6 by axis.", "Only its likeliest places were calculated, so a lower one may have been missed. Only the nearest neighbours are listed, so longer bonds may be left out. HSE06 often makes so wide a gap too narrow, by a few tenths of an eV or, in the widest, by over 2 eV, so levels may lie further from one edge or both than is given, and one just inside the true gap may be missed. The edges' error also passes into the formation energies of charged states, and of those with a shallow or localised carrier.", "The remaining notes are on the crystal's structure and ground state.", "The gap in r²SCAN is typically 20 to 30% too narrow, by our tests."], "structure": {"cell": {"a": 9.732, "b": 6.919, "c": 15.077, "beta": 128.7}, "sites": [["K", "4e", 0.1039, 0.0928, 0.431], ["K", "4e", 0.2852, 0.5664, 0.5823], ["K", "4e", 0.347, 0.7163, 0.8527], ["B", "4e", 0.0844, 0.1476, 0.1762], ["B", "4e", 0.2859, 0.1079, 0.6913], ["B", "4e", 0.346, 0.2332, 0.8654], ["O", "4e", 0.1414, 0.2386, 0.6256], ["O", "4e", 0.1999, 0.1392, 0.2967], ["O", "4e", 0.3576, 0.0828, 0.8062], ["F", "4e", 0.051, 0.549, 0.6313], ["F", "4e", 0.0896, 0.7152, 0.3665], ["F", "4e", 0.2292, 0.5818, 0.1357], ["F", "4e", 0.3431, 0.1514, 0.9531], ["F", "4e", 0.421, 0.1662, 0.6827], ["F", "4e", 0.4902, 0.6547, 0.0692]], "relaxed_in": "r²SCAN", "starting_structure": "a measured one from the Crystallography Open Database"}, "values": {"host_band_gap_eV": 8.11, "stable_charges": [1, -1], "transition_levels": [{"charges": "+1/-1", "above_valence_band_eV": 4.69, "below_conduction_band_eV": 3.42}], "formation_energy_with_fermi_level_at_valence_band_top_eV": {"+1": -2.08, "0": 3.16, "-1": 7.29}, "formation_energy_with_fermi_level_in_mid_gap_eV": 1.98, "growth_for_these_energies": {"favours_the_defect": "most", "chemical_potentials_from_elements_at_0_K_eV": {"H": -0.71}, "in_equilibrium_with": ["H₂ gas at 1000 K and 1 bar"]}}, "ground_state": {"method": "r²SCAN", "program": "our DFT code", "energy_above_hull_meV_per_atom": 0, "magnetic_order": "none"}, "notes_on_the_results": {"notes": ["Aligned by the mean electrostatic potential, HSE06's valence-band top lies 0.93 eV below r²SCAN's, and its conduction-band bottom 0.23 eV above r²SCAN's, whose gap is 6.96 eV with the supercell's settings. Unless it is said below, a deep level stays put while those edges move, so its depth changes by that edge's shift.", "The level (+1/−1) takes more than one electron at once (negative U), and there the charge 0 lies 0.55 eV higher.", "At a charge of +1, it has 1 F at 1.00 Å. At a charge of −1, it has 1 B at 1.24 Å, and one B atom has moved 1.1 Å towards it.", "H₂ is taken as no richer than at 1000 K and 1 bar, and all else is at 0 K. Steam and hydrogen's other gaseous compounds are counted only as solids at 0 K, so in a crystal that hydrogen reduces easily the true formation energy is higher. With the Fermi level less than 2.08 eV above the valence-band top, or less than 0.81 eV below the conduction-band bottom, its energy is below zero, so it would form until it had pushed the Fermi level back."]}, "run_times": {"this_property": ["Our DFT code, r²SCAN single point (60 atoms, 12 k-points): 32 s on 4 vCPUs (Intel Xeon Platinum 8375C).", "Our DFT code, HSE06 single point (60 atoms, 8 k-points): 3.5 min on 32 vCPUs (Intel Xeon).", "Our DFT code, r²SCAN single point with band energies (60 atoms, 45 k-points, bands at 4 k-points): 18 s on 16 vCPUs (Intel Xeon).", "Our DFT code, r²SCAN DFPT Γ-point phonons, permittivity and Born charges with their ground state (60 atoms, 12 k-points, further k-points of its own for the field's response): 9 s on one H100 GPU.", "pydefect, finite-size charge corrections, 12 runs: 2 to 3 s each on 4 vCPUs (AMD EPYC), summing to 28 s.", "Its runs, timed or not, include those on the perfect crystal, and any on an element, but not those behind its hull of competing phases."]}}